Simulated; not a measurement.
{"property": "XPS core-level shifts at a defect", "host": "wurtzite AlN", "formula": "AlN", "space_group": "P6_3mc", "defect": "Ge on a site of Al next to a vacancy of N", "symbol": "Ge_Al–v_N(0)", "charge": 0, "series": ["Core-level shifts of Ge in wurtzite AlN", "Core-level shifts of the host's atoms around a guest on a site of Al next to a vacancy of N in wurtzite AlN"], "method": "Every value is calculated by DFT, and not measured, in the plane-wave PAW program VASP 6.6.1. The cell has 160 sites, on a lattice from r²SCAN in our DFT code, with one mean-value k-point, a cutoff of 410 eV, a finer grid for the density than usual and the PAW files Al_GW, Ge_d_GW and N. The start is the lowest state of this charge in an earlier search of many sites, shapes and spins, in r²SCAN and HSE06. Its relaxation is in the meta-GGA r²SCAN, as a closed shell. That state's bonds, charges and core levels are used to choose at most three atoms, within 5.5 Å of the defect. On that structure, r²SCAN, the screened hybrid HSE06 and the GGA PBEsol give each one's binding energy as the difference of two total energies (ΔSCF), without and with a whole core hole. Its electron leaves the cell, the valence electrons relax, and the atoms and the other core electrons are held. The hole has no spin, and there is no spin–orbit coupling. Such an energy holds a constant of the PAW file, so only its shift is given, from a reference in the same supercell. Our own code aligns each cell with the perfect one by its far atoms' core levels, and takes out the potential of a charged defect's images, as Kumagai and Oba's point charges (Phys. Rev. B 89, 195205) in the crystal's calculated static permittivity. Bader charges are from critic2, with the smooth valence density summed in the whole density's basins, so they can differ from all-electron ones. The warm-ups start from neutral atoms' density, which in a charged cell draws a harmless warning from VASP's mixer (BRMIX).", "definitions": "A positive shift is to a higher binding energy. It's that between two peaks of one sample, with one Fermi level, in the limit of few defects. A defect that moves the Fermi level also moves all the peaks together, which isn't counted. A charged defect's own potential is counted, with no screening by free carriers or by a nearby defect of the other sign. The initial-state part is from the Kohn–Sham core level in the ground state, and the screening part is the rest, which is negative where the electrons screen the hole better than at the reference. The final state is the one that an SCF with a closed shell reached, and there are no satellites, widths or intensities. Few atoms lie beside a dilute defect, so a shift doesn't show that its peak could be seen. A small v is a vacancy.", "lab_check": "This method missed its lab check, whose mark was a mean miss of 25%. On 36 shifts of a host's atom with one or two known bonds changed, r²SCAN's mean miss was 0.63 eV, or 56% of the measured shifts' mean size (59% in HSE06 and 52% in PBEsol). Of the 34 that were measured at 0.3 eV or more, it gave 33 the right sign and 1 almost no shift, but it gave the smaller shift of Si–H in silicon the wrong sign. All are lines of O, C, Si, Ge or As, so no metal's line was checked, and none was measured at a lone defect in a bulk crystal. They are of the same bond at a surface, at an interface or in a film, where its strain, screening and charge differ. Our shift was too large in 13 of the 14 where our defect was charged (mostly O–H), and too small in 15 of the 22 where it was neutral. On 6 shifts between two forms of a guest, mostly in heavily doped or implanted samples, r²SCAN's mean miss was 2.55 eV (89%), with every sign right. Most of that miss is from two shifts in SiO₂ between forms of opposite charge, which it made about 2.5 times too large.", "known_error": "In our tests in r²SCAN, a cell about twice as large moved 35 shifts at 16 charged defects by a mean 0.02 eV (1.5% of their mean size) and at most 0.08, and 12 shifts at 6 neutral ones by a mean 0.04 eV (6%) and at most 0.15, at a deep defect in silicon. A cutoff of 600 eV with harder PAW files for the light elements moved 20 shifts by a mean 0.01 eV (0.7%). Like atoms' core levels in the perfect cells differ by up to 0.04 eV, and mostly by under 0.01, so a shift of under 0.1 eV means little. Searching 61 defects again, with three times the random moves, found a lower state at 7 of their 183 stable charges (4%).", "notes": ["Any electrons in the empty site are counted in its neighbours' Bader charges, and can be shared out unevenly among like atoms, so only their sum is reliable.", "In our tests on a few gas molecules, the frozen core of this PAW file for Al put two Al 2p shifts a mean 0.15 eV (12%) off all-electron ΔSCF's in PySCF."], "lines": [{"line": "Ge 2p", "atom": "Ge1", "which": "the defect's own Ge", "neighbours_in_r²SCAN": "3 N at 1.97 Å", "Bader_charge_in_r²SCAN_e": 0.91, "against": "the line of Ge_Al(+1) in the same crystal", "shift_eV": {"r²SCAN": -2.04, "HSE06": -2.04, "PBEsol": -1.94}, "agreement_between_methods": "The three methods agree on the sign. They span 0.10 eV, or 5% of their mean size.", "parts_in_r²SCAN_eV": {"initial_state": -1.7, "screening": -0.34}, "alignment_and_images_included_in_r²SCAN_eV": -0.44, "reference_sites_in_r²SCAN": [{"neighbours": "4 N at 1.87 to 1.88 Å", "Bader_charge_e": 2.03}]}, {"line": "N 1s", "atom": "N6", "which": "the N whose bonds the defect changes most, or one of several such, which is on or near a site of its own, 2.0 Å from the nearest part of the defect", "neighbours_in_r²SCAN": "3 Al at 1.88 to 1.89 Å and 1 Ge at 1.97 Å", "Bader_charge_in_r²SCAN_e": -2.18, "against": "the line of N in the perfect crystal", "shift_eV": {"r²SCAN": -0.12, "HSE06": -0.11, "PBEsol": -0.11}, "agreement_between_methods": "The three methods agree on the sign. They span 0.01 eV, or 9% of their mean size.", "parts_in_r²SCAN_eV": {"initial_state": 0.28, "screening": -0.4}, "alignment_and_images_included_in_r²SCAN_eV": -0.04, "reference_sites_in_r²SCAN": [{"neighbours": "4 Al at 1.89 to 1.90 Å", "Bader_charge_e": -2.41}]}, {"line": "Al 2p", "atom": "Al3", "which": "the Al whose bonds the defect changes most, or one of several such, which is on or near a site of its own, 1.8 Å from the nearest part of the defect", "neighbours_in_r²SCAN": "3 N at 1.89 to 1.91 Å", "Bader_charge_in_r²SCAN_e": 1.85, "against": "the line of Al in the perfect crystal", "shift_eV": {"r²SCAN": -0.18, "HSE06": -0.13, "PBEsol": -0.11}, "agreement_between_methods": "The three methods agree on the sign. They span 0.07 eV, or 50% of their mean size.", "parts_in_r²SCAN_eV": {"initial_state": 0.41, "screening": -0.59}, "alignment_and_images_included_in_r²SCAN_eV": -0.04, "reference_sites_in_r²SCAN": [{"neighbours": "4 N at 1.89 to 1.90 Å", "Bader_charge_e": 2.41}]}], "structure_in_r²SCAN": {"shape": "One Ge lies on a 4-fold site of Al, with 3 N at 1.97 Å. A 4-fold site of N is empty, 1.83 Å from the Ge.", "largest_force_eV_per_Å": 0.03, "triplet_above_the_closed_shell_at_this_structure_and_k_point_eV": 1.24, "nearest_and_most_shifted_atoms": {"columns": "atom, x, y and z (Å from the defect's middle), Bader charge (e), and initial-state shift (eV; Al 2p, Ge 2p and N 1s) from its own site in the perfect crystal, or for one of the defect's own atoms from its reference", "rows": ["Ge1 0.005 -0.003 -0.915 +0.91 -1.70", "Al2 1.469 -0.844 1.605 +1.92 +0.45", "Al3 -0.007 1.706 1.618 +1.85 +0.41", "Al4 -1.484 -0.845 1.614 +1.89 +0.42", "N5 1.579 -0.909 -1.683 -2.18 +0.25", "N6 -0.005 1.819 -1.671 -2.18 +0.28", "N7 -1.579 -0.904 -1.673 -2.18 +0.28", "N8 -1.529 -2.624 0.917 -2.40 +0.21", "N9 1.520 -2.624 0.913 -2.40 +0.21", "N10 1.509 2.640 0.922 -2.40 +0.21", "N11 -1.520 2.641 0.923 -2.40 +0.21", "N12 3.041 -0.002 0.916 -2.40 +0.23", "N13 -3.052 -0.003 0.919 -2.40 +0.22", "Al14 -0.006 0.004 3.977 +2.41 -0.02", "Al15 1.541 -2.670 -0.995 +2.41 +0.07", "Al16 3.086 0.001 -0.991 +2.41 +0.07"]}, "references": {"Ge_Al(+1)": "One Ge lies on a 4-fold site of Al, with 4 N at 1.87 to 1.88 Å."}, "primitive_cell_Å": ["3.1071 0.0000 0.0000", "-1.5536 2.6908 0.0000", "0.0000 0.0000 4.9789"], "supercell_matrix": [[-4, 0, 0], [1, -2, 2], [2, 5, 0]], "nearest_image_Å": 12.4}, "run_times": ["r²SCAN relaxation in VASP, with core levels and a triplet's single point, 2 runs (159 to 160 atoms): 377 to 472 s each on 16 vCPUs (AMD EPYC).", "r²SCAN relaxation of the perfect cell in VASP, with core levels (160 atoms): 212 s on 16 vCPUs (AMD EPYC).", "r²SCAN single point in VASP, and its Bader charges in critic2, 3 runs (159 to 160 atoms): 374 to 461 s each on 16 vCPUs (AMD EPYC, Intel Xeon).", "r²SCAN single points without a core hole and with each, in VASP, from a semilocal warm-up, 4 runs (159 to 160 atoms): 349 to 906 s each on 16 vCPUs (AMD EPYC, Intel Xeon).", "HSE06 single point without a core hole, in VASP, from a semilocal warm-up, 3 runs (159 to 160 atoms): 496 to 840 s each on 16 vCPUs (AMD EPYC, Intel Xeon).", "HSE06 single point with a core hole, in VASP, from a semilocal warm-up, 6 runs (159 to 160 atoms): 332 to 889 s each on 16 vCPUs (AMD EPYC, Intel Xeon).", "PBEsol single points without a core hole and with each, in VASP, from a semilocal warm-up, 4 runs (159 to 160 atoms): 110 to 325 s each on 16 vCPUs (AMD EPYC).", "PBEsol single point without a core hole, in VASP, from a semilocal warm-up (160 atoms): 184 s on 16 vCPUs (AMD EPYC)."]}